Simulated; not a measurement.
{"formula": "Hf2SnC", "space_group": "R-3m", "property": "orbital make-up of the electronic states", "method": {"name": "r²SCAN, with Löwdin's projections of the states", "program": "our DFT code", "known_error": "In our tests on 61 crystals, our DFT code and VASP agreed within 0.05 eV on a centre and 1 point on a share nine times in ten, but another choice of orbitals often changes a share by 10 to 60% of itself, and typically moves a centre by 0.1 eV, or by 0.3 for an early metal's d and 0.7 for a metal's p."}, "notes": ["Our DFT code projects the states on free atoms' orbitals, made orthogonal by Löwdin's method, and our own script averages over energy, so counts and shares are approximate.", "A shell's centre is the mean energy of the middle 80% of its filled states, over all its element's atoms, and its marks are the means around their 10% and 90% points. Its count includes its share of the bonds, so a formally empty shell has one too.", "Energies are from the Fermi level, and states are counted down to −17 eV. A shell may have gaps between its marks, so its centre is a mean and needn't be a level. Weight in a distant band can pull a mark far out, and the centre too.", "Densities of states are of both spins, and are converged to about 5%, except beside narrow peaks and in dips. Those at the Fermi level are averaged over about 0.1 eV, so beside a steep edge they take in its tail.", "The rest of the states lies in shells that aren't named, such as most elements' outer s, or in no orbital, as between the atoms. Most metals' empty p shells aren't projected on, so their neighbours' counts and shares take in part of that weight.", "These states are calculated without spin–orbit coupling, which would split Hf 5d and Sn 5p."], "caution": "The crystal's structure or ground state is in some doubt; see the notes after the results.", "values": {"filled_shells": {"Hf 5d": {"electrons_per_atom": 3.0, "centre_eV": null, "lower_mark_eV": null, "upper_mark_eV": -0.8}, "Sn 5s": {"electrons_per_atom": 1.4, "centre_eV": -7.96, "lower_mark_eV": -10.3, "upper_mark_eV": -3.8}, "Sn 5p": {"electrons_per_atom": 2.8, "centre_eV": -3.42, "lower_mark_eV": null, "upper_mark_eV": -1.3}, "C 2p": {"electrons_per_atom": 3.3, "centre_eV": -4.1, "lower_mark_eV": -5.7, "upper_mark_eV": -2.9}}, "states_at_the_fermi_level_per_eV_per_atom": 0.44, "mean_states_per_eV_per_atom_in_ranges_from_the_fermi_level": {"−1.5 to 0 eV": 0.26, "−0.3 to 0 eV": 0.37, "0 to 0.3 eV": 0.5, "0 to 1.5 eV": 0.62}, "shares_at_the_fermi_level_percent": {"Hf 5d": 68, "Sn 5p": 18, "C 2p": 5, "Sn 5s": 3, "the rest": 6}, "states_at_the_fermi_level_per_eV_per_atom_of_its_element": {"Hf 5d": 0.59, "Sn 5s": 0.057, "Sn 5p": 0.31, "C 2p": 0.085}}, "structure": {"cell": {"a": 3.35, "c": 21.649}, "sites": [["Hf", "6c", 0, 0, 0.222], ["Sn", "3a", 0, 0, 0], ["C", "3b", 0, 0, 0.5]], "relaxed_in": "r²SCAN", "starting_structure": "a calculated one from the Alexandria database"}, "ground_state": {"method": "r²SCAN", "program": "our DFT code", "energy_above_hull_meV_per_atom": 65, "magnetic_order": "none"}, "notes_on_the_results": {"notes": ["Part of Hf 5d lies far down, among the s bands, which pull its lower mark down to −8.8 eV, and can pull its centre too, which comes out at −3.44 eV, so neither is given as a value.", "Part of Sn 5p lies far down, among the s bands, which pull its lower mark down to −7.6 eV, so that isn't given as a value.", "Within 1.5 eV of the Fermi level the density of states, per eV and atom and averaged over about 0.1 eV, is highest (0.74) at +0.65 eV. Within 1.5 eV of the Fermi level it is lowest (0.18) at −0.70 eV.", "The remaining notes are on the crystal's structure and ground state.", "The crystal lies 65 meV per atom above another structure of this formula, one from the Materials Project in space group P6_3/mmc."]}, "run_times": {"this_property": ["Our DFT code, r²SCAN single point with density of states (4 atoms, 12×12×12 k-mesh, 23×23×23 k-mesh for the density of states): 24 s on 16 vCPUs (Intel Xeon)."]}}